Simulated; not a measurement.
{"formula": "Sr6Sc2Al4O15", "space_group": "C2", "property": "point defect", "of": {"defect": "Al on Sc's site"}, "method": {"name": "HSE06 supercell at one k-point, with the atoms held where r²SCAN left them after a search in PBEsol, and corrected for its size", "program": "VASP 6.6.1, with our DFT code for the band gap and the permittivities, and pydefect 0.10.1 for the correction", "known_error": "This sort of defect wasn't checked systematically, but donors' levels deeper than 0.1 eV were 0.3 eV from measured ones on average, and anion vacancies' 0.5 eV; it binds localised holes less deeply than our study in r²SCAN, by up to 2 eV in the widest gaps."}, "notes": ["Charges from +4 to −2 were calculated, in a supercell of 108 atoms whose images lie 11.7 Å apart. There, at one mean-value k-point, away from Γ, VASP relaxed 24 defect structures with PBEsol, and then, with r²SCAN, the best at each charge that the defect held. A relaxation stops, often at its first step in the second functional, once it is predicted to gain under 4 meV more in the first or 8 meV in the second, and that gain is counted. One that runs out of steps may have up to 50 meV left. The size correction (after Kumagai and Oba) uses a static permittivity of 13.2 to 18.2 by axis.", "An electron that might trap itself beside it wasn't sought.", "The remaining notes are on the crystal's structure and ground state.", "The gap in r²SCAN is typically 20 to 30% too narrow, by our tests."], "caution": "Some of these results are doubtful; see the notes after them.", "values": {"stable_charges": null, "transition_levels": null}, "structure": {"cell": {"a": 17.215, "b": 5.626, "c": 7.559, "beta": 91.33}, "sites": [["Sr", "2a", 0, 0, 0], ["Sr", "2b", 0, 0.9401, 0.5], ["Sr", "4c", 0.1621, 0.5464, 0.9722], ["Sr", "4c", 0.1736, 0.5268, 0.4983], ["Sc", "4c", 0.1583, 0.0263, 0.2489], ["Al", "4c", 0.0153, 0.5007, 0.2283], ["Al", "4c", 0.1923, 0.0352, 0.7552], ["O", "2a", 0, 0.4846, 0], ["O", "4c", 0.0549, 0.2225, 0.2779], ["O", "4c", 0.0707, 0.6064, 0.6894], ["O", "4c", 0.0874, 0.7222, 0.2537], ["O", "4c", 0.1401, 0.03, 0.9535], ["O", "4c", 0.1616, 0.0296, 0.5303], ["O", "4c", 0.2383, 0.3012, 0.2278], ["O", "4c", 0.2472, 0.3006, 0.7664]], "relaxed_in": "r²SCAN", "starting_structure": "a guess, made by putting other elements into another crystal's structure, and relaxing or resizing it with learned potentials"}, "ground_state": {"method": "r²SCAN", "program": "our DFT code", "energy_above_hull_meV_per_atom": 0, "magnetic_order": "none"}, "notes_on_the_results": {"notes": ["VASP then ran HSE06 on five of the defect's structures and on the perfect cell, with the atoms held. Those are the states that were stable in r²SCAN or might become so, and the hybrid hasn't tested any other charge. The valence-band top is the perfect cell's highest level, moved by r²SCAN's step from its k-point to the true top, and the gap of 5.8 eV is HSE06's by our DFT code.", "Its levels in HSE06 aren't settled, since the study in r²SCAN, with self-interaction taken out, traps a hole on it, and the hybrid binds it less than that study does, and by under 0.6 eV if at all, on a structure from that study.", "Counting from the valence-band top, the study from r²SCAN's energies, in the same gap, has (+2/+1) unsettled at 0.07 eV; (+1/0) at 1.04 eV; (0/−2) at 5.30 eV. That study's energy at a charge of +1 isn't plain r²SCAN's, whose self-interaction tends to spread a carrier. The trapped hole's energy is taken from its orbital, as calculated in the same structure without that carrier.", "These further numbers aren't settled. By HSE06's own states, at +2, +1, 0, −1 and −2, the metastable (+1/0) lies 0.45 eV above the valence-band top, (+2/0) lies 0.68 eV above the valence-band top and (0/−2) lies 0.48 eV below the conduction-band bottom."]}, "run_times": {"this_property": ["Our DFT code, r²SCAN single point (27 atoms, 24 k-points): 25 s on 4 vCPUs (Intel Xeon).", "Our DFT code, HSE06 single point with band energies (27 atoms, 15 k-points, bands at 2 k-points): 97 s on 16 vCPUs (Intel Xeon).", "Our DFT code, r²SCAN single point with band energies (27 atoms, 50 k-points, bands at 4 k-points): 13 s on 16 vCPUs (Intel Xeon).", "Our DFT code, r²SCAN DFPT Γ-point phonons, permittivity and Born charges with their ground state (27 atoms, 24 k-points, further k-points of its own for the field's response): 82 s on 16 vCPUs (Intel Xeon).", "pydefect, finite-size charge corrections, 34 runs: 2 to 5 s each on 4 vCPUs, summing to 85 s.", "Its runs, timed or not, include those on the perfect crystal, and the semilocal search for the defect's structures."]}}